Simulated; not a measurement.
{"formula": "Na3U2NpS6", "space_group": "C2/m", "property": "relaxed structure and formation energy", "method": {"name": "r²SCAN", "program": "dft", "known_error": "On compounds of Pa to Cm in our tests, with or without rVV10, it missed over 50 measured formation enthalpies by 0.07 to 0.08 eV per atom and 147 volumes by 2.2% on average."}, "notes": ["A learned potential took the relaxation's first steps, and DFT finished it. No distortion of lower symmetry was looked for, except any that an order of spins or orbitals brings, so the crystal may be unstable against one.", "The values with spin–orbit coupling rest on a further run, with no atom moved and the spins started along c. All the others leave it out. With Pa to Cm we haven't tested the coupling's effect on the formation energy against measurement, and it can differ much between functionals and between programs.", "The hull is built from a list of measured and predicted phases of these elements, in the same method. Most of those were relaxed by a learned potential and then loosely by DFT, which in a few left the potential's cell as it was.", "In our tests the cohesive energies of Th to Cm missed by up to 1 eV per atom.", "A label such as Na1 counts that element's sites, in the structure's order.", "The formation energy is relative to bcc Na, α-U, α-Np and orthorhombic S₈.", "Our list of phases has no other structure of this formula, so none was compared.", "A partly filled 5f shell has several states in r²SCAN, and a calculation can end in one that is up to 0.1 eV per atom above the lowest, with another gap and another ranking of the magnetic orders.", "The moments on uranium and neptunium are the spins alone, without the orbital moment, which opposes the spin and is usually as large or larger. The real moments on uranium and neptunium, and their order, may be quite different, or they may vanish.", "Uranium and neptunium have no stable isotopes, so this crystal is radioactive.", "r²SCAN can give a metal moments that are too large, or that the real one lacks, and can choose the wrong order."], "caution": "Some of these results are doubtful; see the notes after them.", "values": {"formation_energy_eV_per_atom": -1.815, "energy_above_hull_meV_per_atom": 1, "cohesive_energy_eV_per_atom": 4.83, "band_gap_eV": 0.0, "states_at_fermi_level_per_eV_per_atom": 0.09, "unenhanced_sommerfeld_coefficient_mJ_per_K2_per_mol_of_atoms": 0.2, "density_g_per_cm3": 5.65, "volume_Å3_per_atom": 23.89, "magnetic_order": "antiferromagnetic", "kind_of_order_is_decided_in_this_method": false, "net_moment_μB_per_formula_unit": 0.0, "formation_energy_with_spin_orbit_eV_per_atom": -1.784, "band_gap_with_spin_orbit_eV": 0.0, "states_at_fermi_level_with_spin_orbit_per_eV_per_atom": 0.12, "dimensions_of_bonding": 3, "is_polar": false, "nearest_neighbours_Å": {"U–S": 2.82, "Np–S": 2.83, "Na–S": 2.93}, "neighbours": {"Na1 and Na2": "6 S at 2.93 to 2.94 Å [NaS₆ octahedron]", "U": "6 S (4 at 2.82 and 2 at 2.83 Å) [US₆ octahedron]", "Np": "6 S at 2.83 Å [NpS₆ octahedron]", "S1": "2 U at 2.82 Å, 1 Np at 2.83 Å and 3 Na at 2.93 Å", "S2": "3 U (1 at 2.82 and 2 at 2.83 Å) and 3 Na at 2.94 Å", "S3": "1 U at 2.82 Å, 2 Np at 2.83 Å and 3 Na at 2.94 Å"}, "lowest_mixture_of_other_formulas": [{"formula": "NaUS2", "space_group": "R-3m", "share_of_atoms": 0.667, "formation_energy_eV_per_atom": -1.759, "structure_is_from": "our own calculations"}, {"formula": "NaNpS2", "space_group": "R-3m", "share_of_atoms": 0.333, "formation_energy_eV_per_atom": -1.927, "structure_is_from": "OQMD"}], "energy_above_that_mixture_meV_per_atom": 1}, "structure": {"cell": {"a": 17.782, "b": 4.06, "c": 8.172, "beta": 103.71}, "sites": [["Na", "2a", 0, 0, 0], ["Na", "4i", 0.3337, 0, 0.6653], ["U", "4i", 0.3333, 0, 0.1666], ["Np", "2c", 0, 0, 0.5], ["S", "4i", 0.164, 0, 0.5925], ["S", "4i", 0.17, 0, 0.0758], ["S", "4i", 0.4962, 0, 0.2578]], "relaxed_in": "r²SCAN", "before_relaxation": {"source": "a calculated one from the Alexandria database", "left_out_as_compressed": true, "compared_with": "the relaxed cell, which is over 3% larger"}}, "notes_on_the_results": {"notes": ["The states at the Fermi level are averaged over about 0.1 eV. Its bands overlap so little that this average may be what gives it most of them, so they and the Sommerfeld coefficient are only rough.", "Through its 6 S, Na1 shares edges with 6 Na, 4 U and 2 Np, and corners with 2 U and 4 Np. Through its 6 S, Na2 shares edges with 6 Na, 4 U and 2 Np, and corners with 5 U and 1 Np. Through its 6 S, U shares edges with 6 Na, 4 U and 2 Np, and corners with 6 Na. Through its 6 S, Np shares edges with 6 Na, 4 U and 2 Np, and corners with 6 Na.", "The magnetic order is undecided, since the lowest states are too close to rank with confidence.", "It has no gap, as the valence and conduction bands overlap, by at least 0.09 eV. r²SCAN puts the filled 5f levels of uranium and neptunium too high and the empty ones too low, which can close a gap.", "With spin–orbit coupling it has no gap, as the valence and conduction bands overlap by at least 0.08 eV. Without it there is none, as they overlap by at least 0.09 eV. The two overlaps come from different k-points, so a change in them needn't all be the coupling's.", "Its bands, in r²SCAN, touch or overlap only slightly, and that functional can close a real gap."]}, "run_times": {"relaxation_and_ground_state": ["The learned potential PET-OMat, first guess at the structure, which DFT may not use (12 atoms): 17 s on 4 vCPUs (AMD EPYC).", "r²SCAN single point (12 atoms, 36 k-points, spin-polarised): 11 min on 4 vCPUs (Intel Xeon).", "r²SCAN single point, 18 runs (spin-polarised): from 31 s (12 atoms, 160 k-points, light settings) to 97 min (24 atoms, 144 k-points) on 16 vCPUs, summing to 4.3 h.", "r²SCAN relaxation (12 atoms, 160 k-points, spin-polarised, 7 steps): 7.7 min on 16 vCPUs (Intel Xeon).", "r²SCAN relaxation, 2 runs (24 atoms, spin-polarised): 11 min (81 k-points, 4 steps) and 24 min (144 k-points, 5 steps) on 32 vCPUs (Intel Xeon).", "r²SCAN single point, with its SCF unconverged (24 atoms, 96 k-points, spin-polarised, light settings): 6.8 min on 16 vCPUs (Intel Xeon).", "r²SCAN relaxation, with its SCF unconverged (24 atoms, 81 k-points, spin-polarised): 5.2 min on 16 vCPUs (Intel Xeon).", "r²SCAN single point with band energies, 2 runs (24 atoms, 144 k-points, spin-polarised): 25 min (bands at 18 k-points) and 27 min (bands at 131 k-points) on 16 vCPUs (Intel Xeon).", "r²SCAN single point with density of states (24 atoms, 48 k-points, 384-point k-mesh for the density of states, spin-polarised): 13 min on 16 vCPUs (AMD EPYC).", "r²SCAN+SOC single point with density of states (24 atoms, 48 k-points, 384-point k-mesh for the density of states): 42 min on 16 vCPUs (Intel Xeon).", "r²SCAN+SOC single point with band energies (24 atoms, 48 k-points, bands at 8 k-points): 28 min on 16 vCPUs (Intel Xeon).", "Together these used 129 vCPU-hours."]}}